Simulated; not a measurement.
{"film": "amorphous In–Ga–Zn oxide (In:Ga:Zn = 5:1:3)", "defect": "one H in an oxygen vacancy", "method": "Plane-wave PAW DFT in VASP 6.6.1, with the potentials In_d, Ga_d_GW, Zn, O and H, at 450 eV, in a periodic amorphous cell of about 72 metal atoms, made self-consistent at the one k-point (¼, ¼, ¼). Each run begins with a rough one in PBEsol, which in a charged cell gives a BRMIX warning, as it starts from neutral atoms. Every run is a single point at a structure that r²SCAN relaxed in our DFT code, in a cell that a learned potential had quenched. A defect's structure is a minimum from a search about one site. It needn't be the lowest there, nor its charge the stable one. The cell has one defect for about 100 O, and a uniform background cancels any charge. Its O are matched to the perfect film's by the least movement, which also names any vacant site, and a distance from the defect is from the nearest of that site and its H. r²SCAN and LAK are meta-GGAs, and HSE06 is a screened hybrid. A quadrupole coupling, as NMR sees it, is C_Q = eQV_zz/h, where V_zz is the largest principal value in size of the electric field gradient at the nucleus, with the atoms at rest and no spin. η is that tensor's asymmetry, from 0 to 1, and near 1 the sign of C_Q means little. Q is 2.85783 for ²H, −25.58 for ¹⁷O, 772 for ¹¹⁵In, 107 for ⁷¹Ga and 122 for ⁶⁷Zn, in mb (Pyykkö, Mol. Phys. 116, 1328, 2018), the last good to 8%. The cores are frozen, so their polarisation is left out. The atoms described are any H, any hydroxyl's O, the nearest metal to any H on metal and, where electrons are trapped, the nearby metal or pair of metals whose spheres gain most s electrons in r²SCAN. Beside an H, those must also match the metals that hold the electrons in our DFT code. If that leaves no O or no metal, the most changed one is added, which is that within 4 Å whose 1s level the defect moves most, up or down. In, Ga and Zn count as bonded to O within 2.65, 2.35 and 2.5 Å, and to H within 2.45, 2.2 and 2.25, and H to O within 1.3.", "film's_making": "The film is modelled by 6 cubic, periodic and stoichiometric cells of 168 atoms, with no surface and no hydrogen of their own. A learned potential cooled each from a melt, at 10 K/ps from 1,900 to 700 K, at no pressure. 2 more of this film's cells were dropped for beginning to crystallise. r²SCAN relaxed the cells to zero pressure, though a cube keeps a shear stress of about 1 GPa, and aged them: it put a vacancy (neutral, and +2) or a proton at each O, or a hydride beside each metal atom, relaxed, undid that and relaxed again, and kept any form that was over 0.04 eV lower with no O–O or metal–metal bond. A wider search can still find lower ones. A sputtered or ALD film isn't made so, and its structure may differ.", "known_errors": "Against PySCF's r²SCAN with all electrons in 11 small molecules, the gradients at In, Ga and Zn were on average 10 to 12% too small with the usual potentials, and 2 to 4% with semicore ones, which free the next s and p shells. With either they were about 4% too small at O, and 3% too large at H. In four cells of amorphous InGaZnO₄, semicore potentials raised In's by 10%, Ga's by 9% and Zn's by 4%. No value here is corrected for that. In five defects' cells with the usual potentials, a cutoff of 600 eV or four k-points moved an element's in r²SCAN by under 1% on average. No larger cell was tried, and no second code has repeated a film.", "lab_check": "Against seven measured couplings of Zn, Ga and O in crystalline oxides and hydroxides, r²SCAN's median miss was 20%, which misses our bar of 15%, LAK's 20% and HSE06's 18%. r²SCAN's were 20 to 26% too small at three Ga, 43% at the one Zn, and up to 17% too large at three O. With semicore potentials, which we tried afterwards, its median miss was 18%. We found none at In or H, or in a film.", "series": "Quadrupole couplings: single H atoms in oxygen vacancies in amorphous In–Ga–Zn oxide (In:Ga:Zn = 5:1:3)", "cell": {"name": "cell 1, site 108, from a later search", "atoms_with_no_defect": "In40 Ga8 Zn24 O96", "side_Å": 12.89, "film's_density_g/cm³": 6.31}, "charge": "−1", "hydrogen_is": "H on metal", "metals_about_the_vacant_site_in_the_perfect_film": "In2GaZn", "atoms_within_4_Å_of_the_defect_or_described_below,_by_their_numbers_in_this_cell,_xyz_in_Å": "the vacant site: 0.26 -0.69 -1.32; H 167: 0.00 0.00 0.00; Zn 62: -0.01 1.42 -0.87; Ga 41: -0.72 -1.97 -2.21; In 29: 1.76 -0.67 -2.76; In 26: 0.60 -1.98 0.38; O 80: -1.22 -1.70 1.59; O 89: 1.81 1.43 -1.87; O 141: 2.02 -1.00 1.63; O 154: -0.05 -3.48 -1.23; O 153: -2.42 -1.76 -1.23; O 104: -2.08 2.07 -0.46; O 137: 2.51 -2.60 -0.54; O 143: -0.78 1.71 -2.93; O 77: 0.44 3.06 0.16; Zn 60: -0.85 -0.46 3.06; Ga 40: -2.75 -1.62 0.57; O 90: -1.04 -2.03 -4.01; O 147: 1.03 0.42 -4.50; O 159: 2.06 -2.77 -3.46; O 112: 0.15 1.15 3.29; In 31: -1.16 0.14 -4.46; Zn 58: 3.42 -1.03 0.33; Zn 55: 1.85 -3.95 -1.94; In 10: 0.90 2.85 2.36; Zn 50: -3.64 1.35 0.14; O 133: -3.06 -0.18 -3.46", "about_this_form": ["A wider search in r²SCAN has since found a lower form at this site and charge.", "In r²SCAN this form's highest filled level lies over the conduction edge or within 0.3 eV of it, so in a larger cell the band may take its electrons.", "Its H is bonded as at charge +1, and metals nearby trap the two further electrons. Except in Ga-rich films with no In, such forms nearly always lie over their site's form at +1 in HSE06, even with the Fermi level at the conduction edge."], "nuclei": [{"nucleus": "²H of atom 167", "is": "an H on metal", "neighbours_(and_how_many_O_each_metal_has)": "Zn at 1.67 Å (4 O), In at 2.11 Å (5 O); nearest O at 2.63 and 2.79 Å", "C_Q_MHz": {"r²SCAN": 0.061, "LAK": 0.064, "HSE06": 0.064}, "η": {"r²SCAN": 0.07, "LAK": 0.08, "HSE06": 0.07}}, {"nucleus": "¹⁷O of atom 159", "is": "the most changed O within 4 Å", "neighbours_(and_how_many_O_each_metal_has)": "Ga at 1.79 Å (4 O), Zn at 1.94 Å (4 O), In at 2.23 Å (4 O)", "from_the_defect_Å": 3.48, "in_the_perfect_film": "Ga at 1.82 Å (4 O), Zn at 1.97 Å (4 O), In at 2.16 Å (6 O)", "moved_from_there_Å": 0.33, "in_the_perfect_film_in_r²SCAN": {"C_Q_MHz": 5.48, "η": 0.82}, "C_Q_MHz": {"r²SCAN": 4.71, "LAK": 4.35, "HSE06": 4.87}, "η": {"r²SCAN": 0.7, "LAK": 0.73, "HSE06": 0.71}}, {"nucleus": "⁶⁷Zn of atom 62", "is": "the nearest metal to an H on metal", "neighbours": "O at 1.99, 2.07, 2.21 and 2.22 Å; H at 1.67 Å; nearest metal Zn at 3.06 Å", "from_the_defect_Å": 1.67, "in_the_perfect_film": "O at 2.01, 2.06, 2.10, 2.14 and 2.21 Å; nearest metal Zn at 2.96 Å", "moved_from_there_Å": 0.22, "in_the_perfect_film_in_r²SCAN": {"C_Q_MHz": 13.7, "η": 0.76}, "C_Q_MHz": {"r²SCAN": 9.1, "LAK": 9.4, "HSE06": 9.4}, "η": {"r²SCAN": 0.93, "LAK": 0.93, "HSE06": 0.96}}, {"nucleus": "¹¹⁵In of atom 29", "is": "a metal with a share of the trapped electrons", "neighbours": "O at 2.16, 2.18, 2.23 and 2.28 Å; nearest metal Ga at 2.86 Å", "from_the_defect_Å": 2.08, "in_the_perfect_film": "O at 2.16, 2.16, 2.17, 2.20, 2.28 and 2.40 Å; nearest metal In at 3.21 Å", "moved_from_there_Å": 0.46, "s_electrons_gained_in_r²SCAN": 0.13, "in_the_perfect_film_in_r²SCAN": {"C_Q_MHz": 157, "η": 0.54}, "C_Q_MHz": {"r²SCAN": -247, "LAK": -260, "HSE06": -269}, "η": {"r²SCAN": 1.0, "LAK": 0.93, "HSE06": 0.98}}, {"nucleus": "⁷¹Ga of atom 41", "is": "a metal with a share of the trapped electrons", "neighbours": "O at 1.84, 1.92 and 1.98 Å; nearest metal In at 2.86 Å", "from_the_defect_Å": 1.84, "in_the_perfect_film": "O at 1.80, 1.88, 1.88 and 1.92 Å; nearest metal In at 2.91 Å", "moved_from_there_Å": 0.24, "s_electrons_gained_in_r²SCAN": 0.09, "in_the_perfect_film_in_r²SCAN": {"C_Q_MHz": -19.1, "η": 0.32}, "C_Q_MHz": {"r²SCAN": -20.0, "LAK": -19.2, "HSE06": -20.6}, "η": {"r²SCAN": 0.58, "LAK": 0.75, "HSE06": 0.62}}], "other_atoms_within_4_Å": {"columns": "the atom (and its neighbours), its distance from the defect in Å, C_Q in MHz in the perfect film in r²SCAN, the same here in r²SCAN, LAK and HSE06, and η here in r²SCAN", "rows": ["In 26 (5 O and 1 H, was 6 O) 2.11 65 72 71 78 0.08", "O 80 (In2GaZn) 2.63 1.77 -1.63 -1.53 -1.65 0.74", "O 89 (In3Zn) 2.68 -3.69 -3.99 -3.74 -4.13 0.29", "O 141 (In2Zn2) 2.79 3.55 4.13 3.87 4.28 0.24", "O 154 (InGaZn2) 2.81 -3.13 -3.58 -3.33 -3.64 0.21", "O 153 (InGa2) 2.89 5.37 5.60 5.20 5.84 0.60", "O 104 (InZn3) 2.97 -2.42 -2.73 2.58 -2.79 0.96", "O 137 (InZn3) 3.05 1.79 -2.23 -2.12 2.23 0.97", "O 143 (In2Zn2) 3.08 1.15 0.87 0.72 1.04 0.79", "O 77 (In3Zn) 3.10 1.84 -1.66 -1.69 -1.70 0.77", "Zn 60 (4 O) 3.21 16.1 19.6 20.0 -20.2 0.98", "Ga 40 (4 O) 3.25 13.3 13.2 13.3 13.9 0.15", "O 90 (InGaZn) 3.28 5.07 4.52 4.27 4.63 0.22", "O 147 (In4) 3.46 -2.09 -2.16 -2.08 -2.23 0.73", "O 112 (In2Zn2) 3.49 -3.30 -3.15 -2.89 -3.30 0.66", "In 31 (6 O) 3.55 -98 -103 -103 -107 0.49", "Zn 58 (4 O) 3.58 23.7 -23.1 -23.4 -24.0 0.98", "Zn 55 (4 O) 3.68 15.6 16.7 17.0 17.0 0.65", "In 10 (6 O) 3.81 -222 -170 -169 -180 0.84", "Zn 50 (3 O) 3.88 54.2 56.1 56.9 56.6 0.41", "O 133 (In3) 3.98 -3.51 -4.06 -3.83 -4.26 0.94"]}, "run_times": ["r²SCAN ground state, with core levels and field gradients, in VASP, 2 runs (168 atoms): 604 to 720 s each on 16 vCPUs (AMD EPYC, Intel Xeon).", "LAK ground state, with core levels and field gradients, in VASP (168 atoms): 693 s on 16 vCPUs (Intel Xeon).", "HSE06 ground state, with core levels and field gradients, in VASP (168 atoms): 2,746 s on 16 vCPUs (Intel Xeon)."]}